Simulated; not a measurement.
{"formula": "LaS", "space_group": "Fm-3m", "property": "a first look at the mean thermal expansion and, from orthorhombic up, each axis's", "method": {"name": "quasi-harmonic phonons in a learned potential, starting from the crystal as relaxed in r²SCAN+rVV10", "program": "the learned potential PET-OMat", "settings": {"potential": "PET-OMat"}, "run_in": "PET-OMat", "by_quantity": ["bulk modulus: PET-OMat, Reuss's bound at 300 K, on a structure that the potential relaxed and DFT didn't", "Grüneisen parameter, linear thermal expansion: PET-OMat, quasi-harmonic to first order, on a structure that the potential relaxed and DFT didn't, at 300 K", "heat capacity: PET-OMat, quasi-harmonic to first order, at constant pressure, on a structure that the potential relaxed and DFT didn't, at 300 K", "mean linear thermal expansion: PET-OMat, quasi-harmonic to first order, on a structure that the potential relaxed and DFT didn't"], "in_general": "The potential, not DFT, relaxes the crystal, whose phonons are calculated with it pulled and pushed. Grüneisen's relation gives the expansion, at the volume of 0 K. A potential's phonons can change erratically with strain. Which axis expands most is often wrong. The potential gives the forces and stresses. Our own scripts relax the crystal and take its compliance and force constants by finite differences, phonopy interpolates those, and the scripts sum over the modes.", "caveats": ["This first-order formula was chosen here over the full quasi-harmonic one because it matched measured expansions better, and this crystal may have been among those compared."]}, "notes": ["Thermal expansion, quasi-harmonic to first order, in the learned potential PET-OMat, which learned PBE. The potential itself relaxed the crystal, to 25.42 Å³ per atom, and every value here is for that structure, which DFT didn't relax. The phonons are on a dense mesh, with the crystal pulled and pushed a little. It leaves out electrons, spins, defects, melting and other changes of phase, and any anharmonicity beyond the modes' shift with strain."], "values": {"mean_linear_thermal_expansion_at_300_K_by_a_learned_potential_in_10⁻⁶/K": 11.1, "mean_linear_thermal_expansion_from_300_to_1000_K_by_a_learned_potential_in_10⁻⁶/K": 11.6, "mean_Grüneisen_parameter_at_300_K_by_a_learned_potential": 1.69, "thermal_pressure_coefficient_at_300_K_by_a_learned_potential_in_MPa/K": 2.58, "Reuss_bulk_modulus_at_300_K_by_a_learned_potential_in_GPa": "76.1 (and 78.2 at 0 K without vibrations)", "heat_capacity_at_constant_pressure_at_300_K_by_a_learned_potential_in_J/(K·mol_of_atoms)": 23.9, "thermal_expansion_along_a_at_300_K_by_a_learned_potential_in_10⁻⁶/K": 11.1, "thermal_expansion_along_b_at_300_K_by_a_learned_potential_in_10⁻⁶/K": 11.1, "thermal_expansion_along_c_at_300_K_by_a_learned_potential_in_10⁻⁶/K": 11.1}, "structure": {"cell": {"a": 5.866}, "sites": [["La", "4a", 0, 0, 0], ["S", "4b", 0.5, 0.5, 0.5]], "relaxed_in": "r²SCAN+rVV10", "starting_structure": "a measured one from the Crystallography Open Database"}, "notes_on_the_results": {"notes": ["At 300 K the mean linear coefficient is 11.1 × 10⁻⁶/K. The mean coefficient is 7.3 at 100 K, 10.3 at 200 K, 11.4 at 400 K, 11.6 at 500 K, 11.7 at 700 K, 11.8 at 1000 K and 11.8 at 1300 K, and averages 11.6 from 300 to 1000 K. The modes and the stiffness are kept as at 0 K, so a real crystal's coefficient usually rises further when hot.", "At 300 K the coefficient is the mean Grüneisen parameter, 1.69, times the heat capacity, 1.53 J/(K cm³), over three times the bulk modulus, 77.4 GPa by Reuss's bound, all at the volume that zero-point motion gives at 0 K. The first two multiply to the thermal pressure coefficient, by which the pressure rises at fixed volume: 2.58 MPa/K.", "The lower half of the modes, at 87 cm⁻¹ on average and with 93% of their kinetic energy on La, have a Grüneisen parameter of 1.52, and add 5.3 × 10⁻⁶/K to the mean coefficient. For the upper half (240 cm⁻¹, 93% on S) those are 1.87 and 5.9.", "Zero-point motion changes the static crystal's volume by +0.44%, and warming to 300 K by a further +0.70%. That takes the bulk modulus from the static crystal's 78.2 GPa to 76.1. The heat capacity at 300 K is 23.5 J/(K·mol of atoms) at constant volume, and 23.9 at constant pressure."]}, "run_times": {"this_calculation": ["The learned potential PET-OMat, relaxation (2 atoms): 9 s on 4 vCPUs (AMD EPYC).", "The learned potential PET-OMat, relaxation, and quasi-harmonic phonons in supercells (2-atom unit cell): 27 s on 4 vCPUs (AMD EPYC).", "Together these used 2.4 vCPU-minutes."]}}